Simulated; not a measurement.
{"material": "amorphous Nd₀.₆Ga₀.₄O₀.₉₁N₀.₃₉ on InP", "family": "amorphous insulators on silicon, germanium and other cubic channels", "design": {"channel": "InP", "host": "Nd", "guest": "Ga", "share": 0.4, "nitrogen": 0.3}, "what": "one periodic stack of amorphous Nd₀.₆Ga₀.₄O₀.₉₁N₀.₃₉ and InP(001), with two interfaces", "formula": "Ga26In48Nd39N29O66P40", "method": "A stack is periodic, with two abrupt interfaces on InP(001), and has no native oxide, interlayer, hydrogen or fixed charge. Both of the channel's faces end in In. The insulator has just enough extra anions to take the electrons of the faces' cut bonds. The insulator was melted and quenched between the faces by the learned potential PET-MAD, with every mass set to 25 u, under restraints that keep the channel whole, its back bonds free of anions, the anions apart and the film unpolarised. Then r²SCAN relaxed it for up to about eight steps at one k-point, with the channel's inner planes held, and lined up the two sides by the potentials at their atoms. The insulator's edges are medians over 6 cells of the glass alone, which PET-MAD quenched and r²SCAN relaxed. They are from PBE0 with 1/ε∞ of exact exchange, in one snapshot of PET-MAD's zero-point and 300 K vibrations. The channel's edges are HSE06's at r²SCAN's lattice, with the valence edge raised as spin–orbit coupling raises r²SCAN's. The code is our DFT code, but for the channel's lattice and spin–orbit shift and the glass's ε∞, which are VASP's.", "check_against_measurements": {"summary": "This method failed its check, against internal photoemission from one group on 12 channels and photoemission from seven groups on silicon. Between channels, a change in the insulator's conduction edge over the channel's valence edge was 0.68 eV off (root mean square), where 0.5 was allowed and predicting no change gives 0.70. A change of insulator was 0.69 eV off for electrons, against 0.64, and 0.87 for holes, against 0.92. Without silica, both were about twice as far off as predicting no change. Against internal photoemission, the conduction edges of insulators other than silica lay 0.5 eV too low on silicon, on average, and 0.5 eV too high on germanium. Barriers for holes were 0.7 eV too high on average, and Al₂O₃'s and HfO₂'s on silicon 0.9 to 2.3 eV too high. Nine of the alloy channels weren't compared, SiGe among them. The channel's gap, which the barrier for electrons subtracts, is unchecked, as are the density, the permittivity and the bonds.", "properties": {}}, "known_limit": "Where our DFT code holds a lanthanide's 4f shell in the core, it uses pslibrary's PAW files with an added f projector. That projector was set by agreement with VASP, so a repeat in VASP isn't wholly independent.", "caveats": ["The potential feels no long-range field, and it sets where the ions near the interface end up, and so the interface's dipole. Melting eight pairs again in r²SCAN moved their mean barriers by up to 0.7 eV, and the standard errors leave that out.", "A stack has a gap if r²SCAN gives it over 0.3 eV at its one k-point. The others are averaged in, and the mean is unsound if they are the majority.", "The learned potential treated Nd as La. DFT has Nd with its 4f shell in the core, so the edges leave out any 4f levels.", "By our own rule, a cell is partly crystallised if its cations' strongest Bragg peak is over half a perfect crystal's. Glassy ones have 0.15 to 0.4 of it, and some lie between.", "The hybrid's gaps of these glasses can miss those of real films by about 2 eV either way. Silica's is 9.9 eV against a measured 8.9 (Afanas'ev and Stesmans, 2000)."], "this_stack": {"electron_barrier_ev": 1.987, "hole_barrier_ev": 0.25, "r2scan_gap_at_one_k_point_ev": 1.087}, "mean_of_all_stacks": {"electron_barrier_ev": 1.635, "hole_barrier_ev": 0.602, "percent_with_a_gap": 70.0}, "partly_crystallised": false, "strongest_bragg_peak_of_the_cations": 0.215, "mean_atom_of_the_channel_faces": {"bonds_to_insulator_anions": 2.0, "bonds_to_insulator_cations": 0.25, "bonds_along_the_face": 0.0, "share_with_under_four_bonds": 0.062}, "largest_force_left_ev_angstrom": 0.191, "quench_ps": 13.8, "structure_from_learned_potential": {"lattice_angstrom": [[11.81, 0.0, 0.0], [0.0, 11.81, 0.0], [0.0, 0.0, 35.993]], "sites_fractional": [["In", 0.0237, 0.0473, 0.4101], ["In", 0.2548, 0.2295, 0.4015], ["In", 0.9999, 0.4622, 0.418], ["In", 0.2106, 0.6955, 0.4154], ["In", 0.5251, 0.0127, 0.4075], ["In", 0.7604, 0.2377, 0.4112], ["In", 0.4991, 0.5089, 0.401], ["In", 0.7407, 0.7337, 0.4165], ["P", 0.1226, 0.3644, 0.3678], ["P", 0.3882, 0.1138, 0.3649], ["P", 0.1171, 0.8659, 0.3775], ["P", 0.3591, 0.6273, 0.366], ["P", 0.6294, 0.3687, 0.3712], ["P", 0.877, 0.1237, 0.3655], ["P", 0.6343, 0.8682, 0.371], ["P", 0.8774, 0.6112, 0.3772], ["In", 0.9986, 0.2496, 0.3255], ["In", 0.2432, 0.987, 0.3298], ["In", 0.9958, 0.7459, 0.3317], ["In", 0.2435, 0.4945, 0.3267], ["In", 0.504, 0.2526, 0.3267], ["In", 0.749, 0.9964, 0.3273], ["In", 0.4979, 0.7506, 0.3285], ["In", 0.753, 0.5013, 0.3298], ["P", 0.125, 0.125, 0.2871], ["P", 0.375, 0.375, 0.2871], ["P", 0.125, 0.625, 0.2871], ["P", 0.375, 0.875, 0.2871], ["P", 0.625, 0.125, 0.2871], ["P", 0.875, 0.375, 0.2871], ["P", 0.625, 0.625, 0.2871], ["P", 0.875, 0.875, 0.2871], ["In", 0.0, 0.0, 0.2461], ["In", 0.25, 0.25, 0.2461], ["In", 0.0, 0.5, 0.2461], ["In", 0.25, 0.75, 0.2461], ["In", 0.5, 0.0, 0.2461], ["In", 0.75, 0.25, 0.2461], ["In", 0.5, 0.5, 0.2461], ["In", 0.75, 0.75, 0.2461], ["P", 0.125, 0.375, 0.2051], ["P", 0.375, 0.125, 0.2051], ["P", 0.125, 0.875, 0.2051], ["P", 0.375, 0.625, 0.2051], ["P", 0.625, 0.375, 0.2051], ["P", 0.875, 0.125, 0.2051], ["P", 0.625, 0.875, 0.2051], ["P", 0.875, 0.625, 0.2051], ["In", 0.0, 0.25, 0.1641], ["In", 0.25, 0.0, 0.1641], ["In", 0.0, 0.75, 0.1641], ["In", 0.25, 0.5, 0.1641], ["In", 0.5, 0.25, 0.1641], ["In", 0.75, 0.0, 0.1641], ["In", 0.5, 0.75, 0.1641], ["In", 0.75, 0.5, 0.1641], ["P", 0.125, 0.125, 0.123], ["P", 0.375, 0.375, 0.123], ["P", 0.125, 0.625, 0.123], ["P", 0.375, 0.875, 0.123], ["P", 0.625, 0.125, 0.123], ["P", 0.875, 0.375, 0.123], ["P", 0.625, 0.625, 0.123], ["P", 0.875, 0.875, 0.123], ["In", 0.9987, 0.0047, 0.0807], ["In", 0.2434, 0.2531, 0.0811], ["In", 0.0001, 0.5013, 0.0814], ["In", 0.2562, 0.7448, 0.0816], ["In", 0.5006, 0.0012, 0.0823], ["In", 0.7498, 0.2499, 0.0826], ["In", 0.4999, 0.501, 0.0821], ["In", 0.7472, 0.755, 0.0818], ["P", 0.127, 0.3864, 0.0363], ["P", 0.3706, 0.1242, 0.0423], ["P", 0.1362, 0.8787, 0.0401], ["P", 0.3847, 0.6247, 0.0364], ["P", 0.6207, 0.3703, 0.0418], ["P", 0.8783, 0.1404, 0.0374], ["P", 0.6394, 0.8937, 0.0406], ["P", 0.8682, 0.6244, 0.0381], ["In", 0.9704, 0.2955, 0.9959], ["In", 0.2864, 0.9792, 0.9986], ["In", 0.0079, 0.7496, 0.0053], ["In", 0.2891, 0.4727, 0.9952], ["In", 0.4936, 0.249, 0.9998], ["In", 0.7409, 0.043, 0.9939], ["In", 0.5124, 0.7674, 0.0019], ["In", 0.7379, 0.4916, 0.9995], ["Nd", 0.4889, 0.1619, 0.7597], ["O", 0.2397, 0.0334, 0.9456], ["N", 0.0663, 0.894, 0.5153], ["Ga", 0.0695, 0.7778, 0.5532], ["Nd", 0.0485, 0.0728, 0.7304], ["Nd", 0.7032, 0.6427, 0.705], ["O", 0.4581, 0.0024, 0.4626], ["Ga", 0.7681, 0.7033, 0.8431], ["O", 0.7882, 0.7804, 0.4696], ["O", 0.5558, 0.5042, 0.6766], ["N", 0.998, 0.8769, 0.6768], ["Nd", 0.7146, 0.4983, 0.7845], ["O", 0.6182, 0.0074, 0.5134], ["Ga", 0.4368, 0.3545, 0.471], ["O", 0.3714, 0.9152, 0.5329], ["O", 0.2469, 0.3816, 0.6654], ["O", 0.4083, 0.8799, 0.9729], ["N", 0.959, 0.666, 0.5709], ["Ga", 0.4948, 0.6644, 0.8491], ["Nd", 0.8578, 0.8334, 0.9161], ["O", 0.5645, 0.5512, 0.5491], ["N", 0.1279, 0.5609, 0.4463], ["O", 0.5288, 0.5978, 0.7488], ["Ga", 0.9457, 0.6844, 0.7745], ["Ga", 0.9746, 0.4698, 0.7072], ["O", 0.6119, 0.8608, 0.7245], ["O", 0.6271, 0.7862, 0.9558], ["Ga", 0.5, 0.8997, 0.5033], ["N", 0.7738, 0.0026, 0.938], ["O", 0.2033, 0.128, 0.518], ["Nd", 0.821, 0.2558, 0.73], ["Nd", 0.1262, 0.7573, 0.7148], ["O", 0.156, 0.0984, 0.7844], ["Ga", 0.1505, 0.5069, 0.7694], ["O", 0.4235, 0.7807, 0.8229], ["O", 0.627, 0.6504, 0.8228], ["N", 0.5273, 0.9919, 0.8674], ["O", 0.2485, 0.643, 0.6769], ["Nd", 0.6787, 0.0204, 0.5773], ["N", 0.2457, 0.3843, 0.7554], ["O", 0.1245, 0.409, 0.5829], ["O", 0.7607, 0.9642, 0.6352], ["Ga", 0.7289, 0.2913, 0.6285], ["Ga", 0.5898, 0.3597, 0.6977], ["N", 0.5197, 0.2612, 0.5001], ["O", 0.5873, 0.6473, 0.4255], ["O", 0.5168, 0.0319, 0.6174], ["O", 0.2489, 0.5253, 0.9417], ["Nd", 0.4538, 0.7912, 0.7565], ["Ga", 0.4672, 0.6783, 0.4586], ["Ga", 0.5611, 0.1219, 0.4812], ["Nd", 0.3352, 0.9736, 0.5969], ["O", 0.8757, 0.3611, 0.7994], ["O", 0.0134, 0.5046, 0.6566], ["Nd", 0.127, 0.5103, 0.8922], ["Ga", 0.891, 0.2203, 0.822], ["O", 0.686, 0.4354, 0.6098], ["N", 0.0034, 0.075, 0.632], ["Nd", 0.5844, 0.2318, 0.8507], ["O", 0.9433, 0.4407, 0.8777], ["O", 0.8668, 0.4289, 0.5473], ["O", 0.429, 0.3264, 0.5928], ["O", 0.4058, 0.2565, 0.8088], ["O", 0.6396, 0.3236, 0.7471], ["N", 0.5289, 0.7464, 0.5008], ["Nd", 0.5815, 0.3576, 0.5562], ["Nd", 0.6223, 0.0231, 0.6771], ["N", 0.9003, 0.1679, 0.5279], ["Ga", 0.2534, 0.4742, 0.4629], ["N", 0.1193, 0.4822, 0.8214], ["N", 0.3788, 0.3399, 0.9672], ["N", 0.662, 0.2403, 0.671], ["O", 0.9019, 0.1126, 0.7833], ["Nd", 0.2721, 0.2873, 0.5569], ["O", 0.4422, 0.0696, 0.7006], ["O", 0.8526, 0.9363, 0.5604], ["Nd", 0.0189, 0.9749, 0.8264], ["O", 0.9163, 0.0936, 0.4548], ["O", 0.4412, 0.3175, 0.7096], ["Nd", 0.5585, 0.9671, 0.934], ["Ga", 0.2926, 0.014, 0.7007], ["Ga", 0.1777, 0.2139, 0.4754], ["O", 0.1234, 0.8812, 0.5936], ["Nd", 0.3702, 0.6369, 0.5377], ["O", 0.6451, 0.0581, 0.7949], ["Nd", 0.2322, 0.2268, 0.9371], ["N", 0.171, 0.1048, 0.436], ["O", 0.7104, 0.2193, 0.5806], ["Ga", 0.8932, 0.0062, 0.6652], ["Nd", 0.2067, 0.717, 0.8197], ["O", 0.3847, 0.5494, 0.846], ["O", 0.5966, 0.4006, 0.8205], ["O", 0.8766, 0.3344, 0.443], ["O", 0.784, 0.2106, 0.8604], ["Nd", 0.1959, 0.2723, 0.8218], ["O", 0.4146, 0.9937, 0.7888], ["O", 0.0406, 0.2335, 0.9472], ["Ga", 0.639, 0.6657, 0.9239], ["Nd", 0.7014, 0.6746, 0.5229], ["N", 0.7796, 0.8678, 0.8342], ["N", 0.4192, 0.5123, 0.4569], ["O", 0.8856, 0.304, 0.6146], ["O", 0.8152, 0.7306, 0.7471], ["Nd", 0.7693, 0.4397, 0.9058], ["O", 0.8121, 0.4721, 0.7149], ["O", 0.6803, 0.7545, 0.5778], ["O", 0.5828, 0.1169, 0.9755], ["Ga", 0.8585, 0.2782, 0.5615], ["Nd", 0.0761, 0.2662, 0.6411], ["Ga", 0.1008, 0.9451, 0.6426], ["O", 0.0204, 0.7809, 0.9509], ["Nd", 0.424, 0.458, 0.7928], ["N", 0.9997, 0.9568, 0.891], ["Nd", 0.877, 0.5137, 0.6105], ["O", 0.8466, 0.3899, 0.967], ["O", 0.0237, 0.1853, 0.8482], ["O", 0.7579, 0.6568, 0.6444], ["N", 0.8694, 0.6076, 0.8141], ["O", 0.3272, 0.7579, 0.4549], ["N", 0.8248, 0.0567, 0.7098], ["N", 0.0344, 0.5786, 0.7413], ["O", 0.3789, 0.6171, 0.6005], ["O", 0.2839, 0.6227, 0.7643], ["N", 0.0177, 0.3058, 0.7094], ["O", 0.2553, 0.3341, 0.8836], ["Ga", 0.1835, 0.3003, 0.7166], ["Nd", 0.1893, 0.5726, 0.6217], ["Nd", 0.0467, 0.0547, 0.564], ["Nd", 0.5739, 0.6014, 0.6149], ["O", 0.6397, 0.1263, 0.4358], ["Nd", 0.4296, 0.4634, 0.912], ["O", 0.5845, 0.3482, 0.8988], ["Nd", 0.8718, 0.9447, 0.4961], ["O", 0.2553, 0.9354, 0.6564], ["Nd", 0.9146, 0.1327, 0.9075], ["Ga", 0.9322, 0.2346, 0.4814], ["N", 0.242, 0.1502, 0.6023], ["Nd", 0.1647, 0.8708, 0.9113], ["Ga", 0.6533, 0.9602, 0.8369], ["Nd", 0.0601, 0.5064, 0.529], ["O", 0.5004, 0.6589, 0.9], ["Nd", 0.2351, 0.9464, 0.4838], ["Nd", 0.3581, 0.5102, 0.7056], ["O", 0.6395, 0.5327, 0.9529], ["O", 0.1831, 0.6648, 0.5521], ["N", 0.2053, 0.1518, 0.6962], ["Nd", 0.7773, 0.9251, 0.7611], ["N", 0.2381, 0.9264, 0.838], ["O", 0.2631, 0.4707, 0.516], ["N", 0.0452, 0.8114, 0.7832], ["O", 0.1515, 0.6984, 0.879], ["Ga", 0.2541, 0.9741, 0.785], ["Nd", 0.858, 0.8013, 0.6108], ["N", 0.2595, 0.9027, 0.7375], ["Ga", 0.4021, 0.9378, 0.8397], ["O", 0.0662, 0.3197, 0.4872], ["Nd", 0.3805, 0.2302, 0.6516], ["Ga", 0.9577, 0.4797, 0.827], ["N", 0.2908, 0.3151, 0.4536], ["N", 0.768, 0.6518, 0.8941]]}, "structure_after_r2scan": {"lattice_angstrom": [[11.81, 0.0, 0.0], [0.0, 11.81, 0.0], [0.0, 0.0, 35.993]], "sites_fractional": [["In", 0.0246, 0.0515, 0.4126], ["In", 0.2584, 0.2281, 0.4026], ["In", 0.0092, 0.4415, 0.4286], ["In", 0.2066, 0.6996, 0.4178], ["In", 0.5236, 0.014, 0.4103], ["In", 0.7542, 0.2389, 0.4139], ["In", 0.4999, 0.5195, 0.4048], ["In", 0.7443, 0.7348, 0.4191], ["P", 0.1211, 0.3635, 0.3705], ["P", 0.3896, 0.1118, 0.3652], ["P", 0.1125, 0.8678, 0.3785], ["P", 0.357, 0.6295, 0.3675], ["P", 0.6261, 0.3736, 0.3734], ["P", 0.8749, 0.127, 0.3677], ["P", 0.6351, 0.8704, 0.373], ["P", 0.8798, 0.6063, 0.3803], ["In", 0.9982, 0.2504, 0.3269], ["In", 0.2417, 0.9856, 0.3309], ["In", 0.9916, 0.7424, 0.3336], ["In", 0.2426, 0.494, 0.3284], ["In", 0.5048, 0.2541, 0.3279], ["In", 0.7496, 0.9971, 0.3286], ["In", 0.4985, 0.7517, 0.33], ["In", 0.7544, 0.5033, 0.3317], ["P", 0.125, 0.125, 0.2871], ["P", 0.375, 0.375, 0.2871], ["P", 0.125, 0.625, 0.2871], ["P", 0.375, 0.875, 0.2871], ["P", 0.625, 0.125, 0.2871], ["P", 0.875, 0.375, 0.2871], ["P", 0.625, 0.625, 0.2871], ["P", 0.875, 0.875, 0.2871], ["In", 0.0, 0.0, 0.2461], ["In", 0.25, 0.25, 0.2461], ["In", 0.0, 0.5, 0.2461], ["In", 0.25, 0.75, 0.2461], ["In", 0.5, 0.0, 0.2461], ["In", 0.75, 0.25, 0.2461], ["In", 0.5, 0.5, 0.2461], ["In", 0.75, 0.75, 0.2461], ["P", 0.125, 0.375, 0.2051], ["P", 0.375, 0.125, 0.2051], ["P", 0.125, 0.875, 0.2051], ["P", 0.375, 0.625, 0.2051], ["P", 0.625, 0.375, 0.2051], ["P", 0.875, 0.125, 0.2051], ["P", 0.625, 0.875, 0.2051], ["P", 0.875, 0.625, 0.2051], ["In", 0.0, 0.25, 0.1641], ["In", 0.25, 0.0, 0.1641], ["In", 0.0, 0.75, 0.1641], ["In", 0.25, 0.5, 0.1641], ["In", 0.5, 0.25, 0.1641], ["In", 0.75, 0.0, 0.1641], ["In", 0.5, 0.75, 0.1641], ["In", 0.75, 0.5, 0.1641], ["P", 0.125, 0.125, 0.123], ["P", 0.375, 0.375, 0.123], ["P", 0.125, 0.625, 0.123], ["P", 0.375, 0.875, 0.123], ["P", 0.625, 0.125, 0.123], ["P", 0.875, 0.375, 0.123], ["P", 0.625, 0.625, 0.123], ["P", 0.875, 0.875, 0.123], ["In", 0.0006, 0.0036, 0.0798], ["In", 0.2433, 0.2531, 0.0802], ["In", 0.0006, 0.5022, 0.0806], ["In", 0.2556, 0.7455, 0.08], ["In", 0.5015, 0.0003, 0.0816], ["In", 0.75, 0.2494, 0.0817], ["In", 0.4993, 0.5019, 0.081], ["In", 0.7478, 0.7547, 0.0813], ["P", 0.128, 0.3877, 0.0359], ["P", 0.3725, 0.1254, 0.0421], ["P", 0.138, 0.8812, 0.0378], ["P", 0.3853, 0.6256, 0.0347], ["P", 0.6209, 0.3703, 0.041], ["P", 0.8814, 0.1414, 0.037], ["P", 0.6424, 0.8947, 0.0404], ["P", 0.8716, 0.6274, 0.0372], ["In", 0.9736, 0.2965, 0.9946], ["In", 0.2882, 0.9869, 0.9957], ["In", 0.0059, 0.756, 0.0017], ["In", 0.2892, 0.4703, 0.9928], ["In", 0.4945, 0.2483, 0.998], ["In", 0.7465, 0.0423, 0.9925], ["In", 0.5131, 0.7727, 0.0006], ["In", 0.7425, 0.4915, 0.9995], ["Nd", 0.5019, 0.1701, 0.7603], ["O", 0.246, 0.0392, 0.9422], ["N", 0.079, 0.896, 0.5208], ["Ga", 0.0892, 0.7782, 0.5596], ["Nd", 0.0536, 0.0606, 0.7298], ["Nd", 0.7175, 0.6356, 0.7045], ["O", 0.4518, 0.0089, 0.4649], ["Ga", 0.7681, 0.7064, 0.8414], ["O", 0.7922, 0.7843, 0.4719], ["O", 0.5697, 0.5051, 0.6782], ["N", 0.0249, 0.8963, 0.6826], ["Nd", 0.7204, 0.5001, 0.784], ["O", 0.5984, 0.0244, 0.52], ["Ga", 0.4368, 0.3665, 0.4745], ["O", 0.3598, 0.9344, 0.5356], ["O", 0.2782, 0.3952, 0.658], ["O", 0.4133, 0.8887, 0.9724], ["N", 0.9736, 0.668, 0.5768], ["Ga", 0.4964, 0.6649, 0.8495], ["Nd", 0.8621, 0.8441, 0.9103], ["O", 0.584, 0.5504, 0.5494], ["N", 0.1284, 0.5655, 0.4505], ["O", 0.5384, 0.5958, 0.7494], ["Ga", 0.9514, 0.6933, 0.7732], ["Ga", 0.9866, 0.4721, 0.7092], ["O", 0.6164, 0.879, 0.7276], ["O", 0.6248, 0.7925, 0.9546], ["Ga", 0.49, 0.9128, 0.508], ["N", 0.7787, 0.0059, 0.9364], ["O", 0.2153, 0.1489, 0.5198], ["Nd", 0.8341, 0.2527, 0.7326], ["Nd", 0.1454, 0.7621, 0.7153], ["O", 0.1665, 0.1065, 0.7842], ["Ga", 0.1615, 0.5171, 0.7694], ["O", 0.4268, 0.7857, 0.824], ["O", 0.6271, 0.6517, 0.8221], ["N", 0.5326, 0.0019, 0.8688], ["O", 0.2604, 0.6451, 0.6794], ["Nd", 0.6859, 0.0281, 0.579], ["N", 0.2567, 0.3925, 0.7557], ["O", 0.1409, 0.4022, 0.585], ["O", 0.778, 0.9685, 0.6348], ["Ga", 0.7449, 0.2897, 0.6306], ["Ga", 0.6035, 0.3604, 0.6995], ["N", 0.5199, 0.2729, 0.5033], ["O", 0.5827, 0.6625, 0.4282], ["O", 0.5345, 0.0284, 0.6198], ["O", 0.2497, 0.5205, 0.9397], ["Nd", 0.4648, 0.792, 0.7587], ["Ga", 0.4634, 0.6928, 0.4617], ["Ga", 0.5511, 0.1311, 0.4842], ["Nd", 0.354, 0.9778, 0.6004], ["O", 0.8787, 0.3666, 0.7995], ["O", 0.03, 0.4918, 0.6583], ["Nd", 0.1365, 0.519, 0.8877], ["Ga", 0.8994, 0.2277, 0.8225], ["O", 0.7061, 0.4321, 0.6108], ["N", 0.0195, 0.0787, 0.6308], ["Nd", 0.5966, 0.2405, 0.8495], ["O", 0.9503, 0.4554, 0.8783], ["O", 0.8979, 0.42, 0.5513], ["O", 0.4613, 0.321, 0.5934], ["O", 0.4137, 0.2642, 0.8085], ["O", 0.6538, 0.3233, 0.7484], ["N", 0.5166, 0.7581, 0.506], ["Nd", 0.6072, 0.3587, 0.5563], ["Nd", 0.637, 0.0293, 0.678], ["N", 0.9267, 0.1575, 0.5327], ["Ga", 0.2566, 0.4812, 0.4646], ["N", 0.1233, 0.4853, 0.8204], ["N", 0.3759, 0.3341, 0.9654], ["N", 0.6746, 0.2396, 0.673], ["O", 0.9116, 0.1182, 0.7839], ["Nd", 0.2961, 0.2915, 0.5611], ["O", 0.4567, 0.0819, 0.7011], ["O", 0.8041, 0.8912, 0.5526], ["Nd", 0.0335, 0.9899, 0.8241], ["O", 0.9167, 0.0874, 0.4579], ["O", 0.454, 0.3223, 0.7115], ["Nd", 0.5632, 0.9715, 0.9336], ["Ga", 0.3091, 0.0196, 0.7024], ["Ga", 0.1845, 0.2248, 0.4763], ["O", 0.1498, 0.8875, 0.5959], ["Nd", 0.3826, 0.6217, 0.5409], ["O", 0.6534, 0.0789, 0.7975], ["Nd", 0.2324, 0.2317, 0.9334], ["N", 0.173, 0.1076, 0.439], ["O", 0.7306, 0.2189, 0.5817], ["Ga", 0.9087, 0.0113, 0.6642], ["Nd", 0.2127, 0.7337, 0.8179], ["O", 0.3883, 0.5473, 0.847], ["O", 0.6039, 0.4057, 0.82], ["O", 0.8665, 0.3271, 0.4483], ["O", 0.7936, 0.2187, 0.8615], ["Nd", 0.2054, 0.2822, 0.821], ["O", 0.4263, 0.0031, 0.7909], ["O", 0.0441, 0.2321, 0.9468], ["Ga", 0.6432, 0.6706, 0.9235], ["Nd", 0.6944, 0.7104, 0.5284], ["N", 0.7776, 0.8722, 0.8328], ["N", 0.4197, 0.5257, 0.4603], ["O", 0.9035, 0.3011, 0.619], ["O", 0.8213, 0.7398, 0.7457], ["Nd", 0.774, 0.4495, 0.906], ["O", 0.8218, 0.4762, 0.7176], ["O", 0.6621, 0.7505, 0.5886], ["O", 0.5878, 0.1163, 0.9759], ["Ga", 0.8845, 0.2704, 0.5663], ["Nd", 0.0944, 0.2696, 0.6443], ["Ga", 0.1205, 0.9527, 0.6441], ["O", 0.0174, 0.7926, 0.9478], ["Nd", 0.4324, 0.4625, 0.7932], ["N", 0.0025, 0.9666, 0.8875], ["Nd", 0.8954, 0.5095, 0.613], ["O", 0.8504, 0.392, 0.9664], ["O", 0.0335, 0.1963, 0.8483], ["O", 0.7779, 0.6473, 0.6455], ["N", 0.8724, 0.614, 0.8125], ["O", 0.3239, 0.7728, 0.4553], ["N", 0.8408, 0.0571, 0.7106], ["N", 0.045, 0.589, 0.7411], ["O", 0.3945, 0.5992, 0.6021], ["O", 0.295, 0.6282, 0.7661], ["N", 0.0266, 0.3074, 0.7127], ["O", 0.2643, 0.3383, 0.8814], ["Ga", 0.185, 0.2894, 0.7248], ["Nd", 0.2108, 0.5596, 0.6253], ["Nd", 0.0884, 0.0644, 0.5663], ["Nd", 0.5862, 0.587, 0.6158], ["O", 0.6311, 0.1323, 0.4386], ["Nd", 0.4301, 0.4615, 0.9086], ["O", 0.5917, 0.3571, 0.8986], ["Nd", 0.8943, 0.9352, 0.4995], ["O", 0.2758, 0.9413, 0.6584], ["Nd", 0.9209, 0.1372, 0.906], ["Ga", 0.9354, 0.2257, 0.4849], ["N", 0.2591, 0.1514, 0.6042], ["Nd", 0.163, 0.8816, 0.9075], ["Ga", 0.657, 0.9717, 0.8368], ["Nd", 0.0743, 0.5076, 0.5352], ["O", 0.5038, 0.652, 0.9005], ["Nd", 0.2385, 0.9517, 0.4854], ["Nd", 0.371, 0.5097, 0.706], ["O", 0.6506, 0.5402, 0.9536], ["O", 0.198, 0.6604, 0.5565], ["N", 0.2139, 0.155, 0.6979], ["Nd", 0.7819, 0.9279, 0.7611], ["N", 0.2432, 0.9352, 0.8386], ["O", 0.2737, 0.4624, 0.5178], ["N", 0.052, 0.8221, 0.7826], ["O", 0.16, 0.707, 0.8772], ["Ga", 0.268, 0.985, 0.7849], ["Nd", 0.8442, 0.7953, 0.6096], ["N", 0.2794, 0.9037, 0.7393], ["Ga", 0.4086, 0.9456, 0.8408], ["O", 0.0627, 0.3271, 0.4812], ["Nd", 0.3977, 0.2381, 0.6531], ["Ga", 0.9614, 0.4874, 0.8266], ["N", 0.2962, 0.3235, 0.4527], ["N", 0.7709, 0.6584, 0.8933]]}, "definitions": "The barrier for holes is the channel's valence edge less the insulator's, and that for electrons is the insulator's conduction edge less the channel's. By our own rule, the glass's valence edge passes over one filled level for every 20 anions, which in oxides usually puts it 0.2 to 0.7 eV under the highest, and with nitrogen can put it further. Its conduction edge passes over up to as many empty levels that are spread over fewer than ten atoms.", "run_times": ["r²SCAN and HSE06 on the channel's crystal in our DFT code (8 atoms): 28 s on 16 vCPUs (AMD EPYC).", "melt, quench and vibrations of the glass with PET-MAD, 6 runs (104 atoms): 2,461 to 2,676 s each on 4 vCPUs (AMD EPYC).", "r²SCAN relaxation of the glass in our DFT code, 6 runs (104 atoms): 137 to 1,265 s each on 16 vCPUs (AMD EPYC, Intel Xeon).", "levels of the glass in our DFT code, once with HSE06 and twice with dielectric-dependent PBE0, 6 runs (104 atoms): 295 to 627 s each on 16 vCPUs (AMD EPYC, Intel Xeon).", "melt and quench of the insulator on the channel with PET-MAD, 10 runs (248 atoms): 745 to 1,504 s each on 16 vCPUs (AMD EPYC, Intel Xeon).", "r²SCAN relaxation of the stack in our DFT code, 10 runs (248 atoms): 373 to 934 s each on 16 vCPUs (AMD EPYC, Intel Xeon)."]}